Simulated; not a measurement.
{"formula": "NiRhTaO6", "space_group": "P4_2nm", "property": "Bader charges", "method": {"name": "r²SCAN+U (U = 2.4 eV on Ni), with Bader's analysis of the density", "program": "our DFT code", "known_error": "In our tests on over 100 crystals, our DFT code's and VASP's mean charges of an element differed by 0.01 e in the median, and by about 0.3 e at most, in perchlorates, where our DFT code's match a calculation with all the electrons."}, "notes": ["A Bader charge is not an oxidation state: in a salt it's usually smaller, and in an alloy it also counts how the atoms share the space.", "Our own script averages the atoms' charges, and gives any maximum of the density on a bond between two like atoms of a non-metal or metalloid to those atoms.", "The values leave out spin–orbit coupling.", "The remaining notes are on the crystal's structure and ground state.", "The magnetic orders were compared without spin–orbit coupling, which is strong on Rh, and can change which is lowest.", "r²SCAN+U can choose the wrong magnetic order, or give one to a crystal that really has none."], "caution": "The crystal's structure or ground state is in some doubt; see the notes after the results.", "structure": {"cell": {"a": 4.615, "c": 9.118}, "sites": [["Ni", "2a", 0, 0, 0], ["Rh", "2a", 0, 0, 0.3345], ["Ta", "2a", 0, 0, 0.6662], ["O", "4c", 0.1942, 0.1942, 0.5011], ["O", "4c", 0.1971, 0.1971, 0.1715], ["O", "4c", 0.207, 0.207, 0.8279]], "relaxed_in": "r²SCAN+U (U = 2.4 eV on Ni)", "starting_structure": "a calculated one from the Alexandria database"}, "values": {"mean_charges_e": {"Ni": 1.43, "Rh": 1.86, "Ta": 3.03, "O": -1.05}, "mean_basin_volumes_Å3": {"Ni": 8.4, "Rh": 10.2, "Ta": 9.0, "O": 11.6}}, "ground_state": {"method": "r²SCAN+U", "program": "our DFT code", "energy_above_hull_meV_per_atom": 77, "magnetic_order": "antiferromagnetic"}, "notes_on_the_results": {"notes": ["The remaining notes are on the crystal's structure and ground state.", "The crystal has moments on Rh, which has no U, and in our tests on such compounds the gap in r²SCAN+U was typically a third of HSE06's."]}, "run_times": {"this_property": ["Our DFT code, r²SCAN+U single point with Bader charges (36 atoms, 100 k-points, spin-polarised): 46 s on 16 vCPUs (AMD EPYC)."]}}